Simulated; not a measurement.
{"formula": "GaRhF6", "space_group": "R-3", "property": "lattice thermal conductivity", "of": {"temperature_K": 300}, "method": {"name": "the phonons' Boltzmann equation with three-phonon, four-phonon and isotope scattering, and wave-like tunnelling between branches, on forces from r²SCAN", "program": "The DFT code, phono3py 4.13 and FourPhonon 1.3, with our own scripts for the force constants", "known_error": "In our test of r²SCAN near 300 K on 44 crystals that are bonded in three dimensions, it lay typically 13% above single crystals' measured values and 50% above polycrystals', and one in ten was off by a factor of 2."}, "notes": ["The conductivity is a mean over directions, for the perfect lattice as it is at 0 K, whether or not that survives to this temperature.", "The force constants were fitted to the forces in 170 randomly displaced supercells, with Born charges found by perturbation theory with r²SCAN.", "The strongest bonds set the cubic forces' share, which says little of a loosely held atom.", "The carriers' medians are weighted by the heat that each mode carries, and that of the free path needn't be the product of the other two. These medians follow whichever modes still carry the heat, so more scattering can raise them.", "Branches are counted from the lowest at each wavevector.", "The phonons' mesh has 1,089 wavevectors, and a listed mode's share of the heat is that of all its equivalent wavevectors together. The modes nearest Γ also stand for the longer waves that the mesh misses, so their shares, and those of the lowest frequencies, depend on the mesh.", "Tunnelling between branches is in the conductivity, and is left out of the shares of the heat and of the medians.", "The crystal is taken as perfectly ordered, and any mixing of its elements on one kind of site, as in a solid solution, would usually lower the conductivity, and greatly if their masses differ widely.", "Wavevectors q are in the reciprocal axes of the conventional cell.", "The remaining notes are on the crystal's structure and ground state.", "In our tests on compounds of Rh, Ir, Pd, Pt or Au with oxygen or a halogen, the gap in r²SCAN was typically 30 to 50% narrower than HSE06's, which may itself be too wide."], "values": {"conductivity_W_per_m_K": 17, "conductivity_by_axis_W_per_m_K": {"a": 15, "b": 15, "c": 22}, "isotopically_pure_conductivity_W_per_m_K": 17, "conductivity_in_100_nm_grains_W_per_m_K": 11, "conductivity_by_axis_within_one_100_nm_grain_W_per_m_K": {"a": 9.7, "b": 9.7, "c": 14}, "frequency_below_which_heat_is_carried_in_100_nm_grains_cm-1": {"50%": 93, "90%": 198}, "percent_of_heat_by_the_lowest_three_branches_in_100_nm_grains": 82, "lattice_thermal_diffusivity_mm2_per_s": 6.1, "isochoric_heat_capacity_MJ_per_m3_K": 2.86, "heat_carriers": {"median_free_path_nm": 45, "median_speed_km_per_s": 3.6, "median_lifetime_ps": 12, "percent_of_heat_capacity_that_carries_half_the_heat": 2.2}, "frequency_below_which_heat_is_carried_cm-1": {"50%": 76, "90%": 164}, "percent_of_heat_by_frequency_cm-1": {"0 to 25": 9, "25 to 50": 20, "50 to 75": 19, "75 to 100": 22, "100 to 125": 13, "125 to 150": 5, "150 to 175": 2, "175 to 200": 3, "200 to 225": 2, "over 225": 5}, "percent_of_heat_by_branch": {"1": 38, "2": 33, "3": 18, "4": 1, "5": 1, "6": 2, "7 to 24": 8}, "modes_that_carry_the_most_heat": [{"branch": 2, "at": "q = (1/11, 0, 0)", "equivalent_wavevectors": 6, "frequency_cm-1": 24, "speed_km_per_s": 5.0, "lifetime_ps": 78, "percent_of_heat": 4.5}, {"branch": 1, "at": "q = (1/11, 0, 0)", "equivalent_wavevectors": 6, "frequency_cm-1": 20, "speed_km_per_s": 4.3, "lifetime_ps": 82, "percent_of_heat": 3.6}, {"branch": 2, "at": "q = (0, 1/11, 1/3)", "equivalent_wavevectors": 6, "frequency_cm-1": 30, "speed_km_per_s": 4.0, "lifetime_ps": 71, "percent_of_heat": 2.7}, {"branch": 3, "at": "q = (1/11, 0, 0)", "equivalent_wavevectors": 6, "frequency_cm-1": 34, "speed_km_per_s": 5.7, "lifetime_ps": 30, "percent_of_heat": 2.3}, {"branch": 1, "at": "q = (0, 1/11, 1/3)", "equivalent_wavevectors": 6, "frequency_cm-1": 26, "speed_km_per_s": 3.0, "lifetime_ps": 66, "percent_of_heat": 1.4}, {"branch": 1, "at": "q = (1/11, 0, 1/3)", "equivalent_wavevectors": 6, "frequency_cm-1": 24, "speed_km_per_s": 2.3, "lifetime_ps": 100, "percent_of_heat": 1.3}, {"branch": 1, "at": "q = (2/11, −1/11, 1/3)", "equivalent_wavevectors": 6, "frequency_cm-1": 38, "speed_km_per_s": 3.6, "lifetime_ps": 44, "percent_of_heat": 1.1}, {"branch": 1, "at": "q = (1/11, 1/11, 0)", "equivalent_wavevectors": 6, "frequency_cm-1": 28, "speed_km_per_s": 2.5, "lifetime_ps": 89, "percent_of_heat": 1.1}], "heat_capacity_weighted_anharmonic_linewidth_percent_of_frequency": 1.7, "cubic_forces_at_classical_thermal_displacements_percent_of_harmonic": 17, "four_phonon_percent_of_heat_carrying_phonons_scattering": 6, "tunnelling_percent_of_conductivity": 2}, "structure": {"cell": {"a": 4.899, "c": 13.388}, "sites": [["Ga", "3a", 0, 0, 0], ["Rh", "3b", 0, 0, 0.5], ["F", "18f", 0.009, 0.3591, 0.7478]], "relaxed_in": "r²SCAN", "starting_structure": "a calculated one, made by putting other elements into a structure from the Materials Project or the Crystallography Open Database and relaxing it with the learned potential PET-OMat"}, "ground_state": {"method": "r²SCAN", "program": "dft", "energy_above_hull_meV_per_atom": 25, "magnetic_order": "none"}, "notes_on_the_results": {"notes": ["The conductivity would be 7% higher without four-phonon scattering, and 1% lower in the relaxation-time approximation.", "Our own correction for the longest sound waves, which phono3py's mesh samples poorly, gives 9% of the conductivity.", "The grains' walls are taken to scatter every phonon. The conductivity in grains includes 0.35 W/(m K) of tunnelling, which was calculated again with the walls' scattering added to the modes' widths. The values by axis within one grain include tunnelling.", "By the fitted force constants, the lowest optical mode at Γ is 166 cm⁻¹, with 100% of its kinetic energy on F; and the lowest mode of the waves that double the cell, at q = (0, 1/2, 1), is 89 cm⁻¹, with 42% of its kinetic energy on Rh, 31% on F and 27% on Ga. A mode can be low because its atoms are heavy, so these shares needn't show which atom is held most loosely.", "A separate calculation of its harmonic spectrum, by frozen waves, found no imaginary mode at its own wavevectors."]}, "run_times": {"this_property": ["Drawing of randomly displaced supercells: 2 s on 4 vCPUs (AMD EPYC).", "r²SCAN single point, 174 runs: from 7 s (24 atoms, 12 k-points) to 23 s (40 atoms, 12 k-points) on 4 vCPUs (AMD EPYC), summing to 42 min.", "r²SCAN DFPT permittivity and Born charges with their ground state (8 atoms, 196 k-points, further k-points of its own for the field's response): 12 s on 16 vCPUs (AMD EPYC).", "phono3py and FourPhonon, phonon Boltzmann transport with three-phonon scattering and randomly sampled four-phonon processes, after a fit of force constants to given forces (8 atoms, 1,089 three-phonon q-points): 3.7 min on 16 vCPUs (AMD EPYC).", "Together these used 3.9 vCPU-hours."]}}